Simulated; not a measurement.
{"formula": "Rb2TeI6", "space_group": "Fm-3m", "property": "spin–orbit splittings at the band edges", "method": {"name": "r²SCAN with spin–orbit coupling", "program": "dft", "known_error": "In our tests on 11 semiconductors with no atom heavier than tellurium, r²SCAN's split-off energies were typically 5% under the measured ones (in Carrier and Wei, arXiv:cond-mat/0403409), while its gaps are usually too narrow, and its spin splittings have had only one test against measurement (Sakano et al., arXiv:1205.3005)."}, "notes": ["The bands, and so the gap, were made self-consistent with spin–orbit coupling, with no atom moved.", "The crystal has an inversion, which with time reversal keeps every level twofold, so no band's spins are split.", "The remaining notes are on the crystal's structure and ground state.", "The gap of a halide in r²SCAN+rVV10 is typically 25 to 35% too narrow, by our tests.", "With spin–orbit coupling a gap in r²SCAN+rVV10 is usually too narrow, so it needn't be nearer the real one than the gap without."], "caution": "The crystal's structure or ground state is in some doubt; see the notes after the results.", "structure": {"cell": {"a": 11.579}, "sites": [["Rb", "8c", 0.25, 0.25, 0.25], ["Te", "4a", 0, 0, 0], ["I", "24e", 0.2535, 0, 0]], "relaxed_in": "r²SCAN+rVV10", "starting_structure": "a calculated one from the Materials Cloud three-dimensional crystals database, as copied in the data set Massive Atomic Diversity"}, "values": {"r²SCAN_gap_without_the_coupling_eV": 1.41, "r²SCAN_gap_with_the_coupling_eV": 1.19, "valence_top_at": "Γ", "conduction_bottom_at": "L", "valence_split_off_energy_eV": 0.51, "valence_spin_splitting_meV": 0, "valence_spin_splitting_coefficient_α_eV_Å": 0, "conduction_spin_splitting_meV": 0, "conduction_spin_splitting_coefficient_α_eV_Å": 0}, "measured": ["Measured on Rb2TeI6 (P4/mnc): optical gap 1.43 eV (optical).", "Measured on Rb2TeI6 (P4/mnc): optical gap 1.46 eV (300 K, diffuse reflectance)."], "ground_state": {"method": "r²SCAN+rVV10", "program": "dft", "energy_above_hull_meV_per_atom": 11, "magnetic_order": "none"}, "notes_on_the_results": {"notes": ["Without the coupling, the valence edge at Γ is a threefold level. With it, the edge there is fourfold, counting spins, and a twofold level lies 511 meV lower, which is the split-off energy.", "Without the coupling, the conduction edge isn't a threefold level that lies clear of the other bands, so it gets no split-off energy.", "The remaining notes are on the crystal's structure and ground state.", "The crystal lies 11 meV per atom above another structure of this formula, one built by analogy with a form of K₂TeI₆, in space group P2_1/c.", "Another structure of this formula, one from the Materials Project in space group P4/mnc, lies 9 meV per atom below the crystal."]}, "run_times": {"this_property": ["r²SCAN single point, 2 runs (9 atoms): 5 s (3×3×3 k-mesh) and 7 s (5×5×5 k-mesh) on 4 vCPUs (AMD EPYC).", "r²SCAN single point with band energies, 2 runs (9 atoms, 3×3×3 k-mesh): 6 s (bands at 16 k-points) and 8 s (bands at 22 k-points) on 4 vCPUs (AMD EPYC).", "r²SCAN+SOC single point with band energies (9 atoms, 3×3×3 k-mesh, with a search for the band edges over many further k-points): 8 s on 16 vCPUs (AMD EPYC).", "Together these used 3.9 vCPU-minutes."]}}